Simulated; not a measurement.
{"formula": "Sc3Fe7B2", "space_group": "R-3m", "property": "plasma frequency and Fermi velocity", "method": {"name": "r²SCAN", "program": "The DFT code and BoltzTraP2 26.3.1", "known_error": "In our tests on 28 metals, its plasma frequencies missed the measured ones by 13% in the median and were mostly too high, most of all in the magnets Fe and FeSn, at 1.7 and 2.6 times the measured."}, "notes": ["BoltzTraP2 interpolated the bands from 1169 irreducible k-points. The sums over the Fermi surface are at 300 K, without spin–orbit coupling. The plasma frequency is Drude's, unscreened. All electrons are taken to have one mean free path λ, which isn't calculated. Correlations that make electrons heavier are left out.", "These are the figures of the magnetic order that is given, and can change much with that order.", "The remaining notes are on the crystal's structure and ground state.", "r²SCAN puts the magnetic metals Cr, Fe and Co too low in energy beside many of their compounds, so one that has been made can seem unstable, most of all where that element is among its competing phases.", "r²SCAN can give a metal moments that are too large, or that the real one lacks, and can choose the wrong order."], "values": {"plasma_frequency_eV": 2.68, "rms_fermi_velocity_1e5_m_per_s": 3.13, "resistivity_times_mean_free_path_1e-16_ohm_m2": 23.7, "lowest_plasma_frequency_eV": 2.29, "highest_plasma_frequency_eV": 3.33, "resistivity_times_mean_free_path_along_best_axis_1e-16_ohm_m2": 17.0, "resistivity_times_mean_free_path_along_worst_axis_1e-16_ohm_m2": 29.5, "spin_polarisation_of_current_percent": 57}, "structure": {"cell": {"a": 4.986, "c": 21.235}, "sites": [["Sc", "3a", 0, 0, 0], ["Sc", "6c", 0, 0, 0.143], ["Fe", "3b", 0, 0, 0.5], ["Fe", "18h", 0.1666, 0.8334, 0.2622], ["B", "6c", 0, 0, 0.3326]], "relaxed_in": "r²SCAN", "starting_structure": "a calculated one from the Alexandria database"}, "ground_state": {"method": "r²SCAN", "program": "dft", "energy_above_hull_meV_per_atom": 49, "magnetic_order": "ferrimagnetic"}, "notes_on_the_results": {"notes": ["The plasma frequency is 2.29 eV in the ab plane and 3.33 along c, with a root mean square of 2.68.", "The resistivity times λ is 29.5 × 10⁻¹⁶ Ω m² in the ab plane and 17.0 along c, with a harmonic mean of 23.7.", "The mean plasma frequency is 2.38 eV for the majority spin and 1.24 eV for the minority spin, which add in squares. In these sums the two spins have 0.18 and 0.17 states per eV and atom, with root-mean-square velocities of 3.88 and 2.08 × 10⁵ m/s. With one relaxation time, the current's spin polarisation is 57%, in favour of the majority spin."]}, "run_times": {"this_property": ["r²SCAN single point with band energies, 9 runs (12 atoms, 784 k-points, spin-polarised): from 19 s (bands at 58 k-points) to 39 s (bands at 396 k-points) on 16 vCPUs (AMD EPYC), summing to 4.6 min.", "BoltzTraP2, band interpolation and Boltzmann transport, 4 runs (12 atoms): from 6 s (11 bands, 58 irreducible k-points) to 13 s (12 bands, 1,169 irreducible k-points) on 4 vCPUs (Intel Xeon), summing to 32 s.", "Together these used 76 vCPU-minutes."]}}